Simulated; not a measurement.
{"formula": "KAg2SbSe4", "space_group": "I-42m", "property": "spin–orbit splittings at the band edges", "method": {"name": "r²SCAN with spin–orbit coupling", "program": "dft", "known_error": "In our tests on 11 semiconductors with no atom heavier than tellurium, r²SCAN's split-off energies were typically 5% under the measured ones (in Carrier and Wei, arXiv:cond-mat/0403409), while its gaps are usually too narrow, and its spin splittings have had only one test against measurement (Sakano et al., arXiv:1205.3005)."}, "notes": ["The bands, and so the gap, were made self-consistent with spin–orbit coupling, with no atom moved.", "Coordinates of k are in the reciprocal axes of the conventional cell.", "The remaining notes are on the crystal's structure and ground state.", "r²SCAN+rVV10 puts Cu's and Ag's filled d levels too high, so such a compound's gap is typically 0.6 to 1.1 eV too narrow, and can close."], "caution": "Some of these results are doubtful; see the notes after them.", "values": {"r²SCAN_gap_without_the_coupling_eV": 0.12, "r²SCAN_gap_with_the_coupling_eV": 0.12, "valence_top_at": "zone-boundary point k = (0, 0, 1)", "conduction_bottom_at": "Γ", "valence_spin_splitting_meV": 0, "valence_spin_splitting_coefficient_α_eV_Å": 0.09, "conduction_spin_splitting_meV": 0, "conduction_spin_splitting_coefficient_α_eV_Å": 0.05}, "structure": {"cell": {"a": 7.178, "c": 8.65}, "sites": [["K", "2a", 0, 0, 0], ["Ag", "4d", 0, 0.5, 0.25], ["Sb", "2b", 0, 0, 0.5], ["Se", "8i", 0.2031, 0.2031, 0.3372]], "relaxed_in": "r²SCAN+rVV10", "starting_structure": "a calculated one from the Alexandria database"}, "ground_state": {"method": "r²SCAN+rVV10", "program": "dft", "energy_above_hull_meV_per_atom": 31, "magnetic_order": "none"}, "notes_on_the_results": {"notes": ["r²SCAN's gap with the coupling, 0.12 eV, is well under HSE06's with spin–orbit coupling, 0.65, which can make the spin splittings many times too large.", "Without the coupling, neither edge is a threefold level that lies clear of the other bands, so no split-off energy is given.", "Spins at the valence edge: the band's two branches lie within 1 meV of each other. Near the zone-boundary point k = (0, 0, 1) they part by 2αk, with a linear coefficient α of 0.09 eV Å across [0 0 1] and next to nothing along it. The spins turn the opposite way to k as k goes round the point, in Dresselhaus's pattern. Their component along any one axis makes up at most 50% of their squared length, with each direction of k weighted by its splitting squared. Rashba's pattern makes up 0% of the spins' squared length, with the same weights.", "Spins at the conduction edge: the band's two branches lie within 1 meV of each other. Near Γ they part by 2αk, with a linear coefficient α of 0.05 eV Å across [0 0 1] and next to nothing along it. The spins turn the opposite way to k as k goes round the point, in Dresselhaus's pattern. Their component along any one axis makes up at most 50% of their squared length, with each direction of k weighted by its splitting squared. Rashba's pattern makes up 0% of the spins' squared length, with the same weights."]}, "run_times": {"this_property": ["r²SCAN single point, 2 runs (8 atoms): 8 s (75 k-points) and 11 s (192 k-points) on 4 vCPUs (AMD EPYC).", "r²SCAN single point with band energies, 2 runs (8 atoms, 5×5×5 k-mesh): 9 s (bands at 6 k-points) and 12 s (bands at 59 k-points) on 4 vCPUs (AMD EPYC).", "r²SCAN+SOC single point with band energies (8 atoms, 4×4×4 k-mesh, with a search for the band edges over many further k-points): 29 s on 16 vCPUs (Intel Xeon).", "Together these used 10 vCPU-minutes."]}}